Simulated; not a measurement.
{"formula": "K4HCl2F", "space_group": "P2/m", "property": "relaxed structure and formation energy", "method": {"name": "r²SCAN+rVV10", "program": "dft"}, "notes": ["A learned potential took the relaxation's first steps, and DFT finished it. No distortion of lower symmetry was looked for, except any that an order of spins or orbitals brings, so the crystal may be unstable against one.", "The hull is built from a list of measured and predicted phases of these elements, in the same method. Most of those were relaxed by a learned potential and then loosely by DFT, which in a few left the potential's cell as it was.", "A label such as K1 counts that element's sites, in the structure's order.", "The formation energy is relative to bcc K, H₂ molecules, Cl₂ molecules and F₂ molecules.", "Our list of phases has no other structure of this formula, so none was compared.", "The gap in r²SCAN+rVV10 is typically 20 to 30% too narrow, by our tests."], "values": {"formation_energy_eV_per_atom": -1.931, "energy_above_hull_meV_per_atom": 32, "cohesive_energy_eV_per_atom": 3.12, "band_gap_eV": 4.6, "gap_is_direct": false, "least_direct_gap_eV": 4.89, "density_g_per_cm3": 2.06, "volume_Å3_per_atom": 24.92, "magnetic_order": "none", "dimensions_of_bonding": 3, "is_polar": false, "nearest_neighbours_Å": {"K–F": 2.76, "K–H": 2.82, "K–Cl": 3.03}, "neighbours": {"K1": "2 F at 2.77 Å, 1 H at 2.82 Å and 3 Cl (1 at 3.03 and 2 at 3.08 Å) [KF₂HCl₃ octahedron, uneven bonds, angles 84 to 96°]", "K2": "1 F at 2.76 Å, 2 H at 2.82 Å and 3 Cl (2 at 3.03 and 1 at 3.09 Å) [KFH₂Cl₃ octahedron, uneven bonds, angles 84 to 95°]", "H": "6 K at 2.82 Å", "Cl1": "6 K (4 at 3.08 and 2 at 3.09 Å)", "Cl2": "6 K at 3.03 Å", "F": "6 K (2 at 2.76 and 4 at 2.77 Å)"}, "shortest_distances_of_other_pairs_Å": {"K–K": 3.71}, "lowest_mixture_of_other_formulas": [{"formula": "KCl", "space_group": "Fm-3m", "share_of_atoms": 0.5, "formation_energy_eV_per_atom": -2.288, "structure_is_from": "the Materials Project"}, {"formula": "KF", "space_group": "Fm-3m", "share_of_atoms": 0.25, "formation_energy_eV_per_atom": -2.967, "structure_is_from": "the Materials Project"}, {"formula": "KH", "space_group": "Fm-3m", "share_of_atoms": 0.25, "formation_energy_eV_per_atom": -0.309, "structure_is_from": "the Materials Project"}], "energy_above_that_mixture_meV_per_atom": 32}, "structure": {"cell": {"a": 7.127, "b": 4.118, "c": 7.194, "beta": 109.26}, "sites": [["K", "2m", 0.2679, 0, 0.7853], ["K", "2n", 0.2464, 0.5, 0.2178], ["H", "1a", 0, 0, 0], ["Cl", "1f", 0, 0.5, 0.5], ["Cl", "1g", 0.5, 0, 0.5], ["F", "1e", 0.5, 0.5, 0]], "relaxed_in": "r²SCAN+rVV10", "before_relaxation": {"source": "a calculated one from the Alexandria database", "space_group": "P2/m", "cell": {"a": 7.296, "b": 4.209, "c": 7.368, "beta": 109.21}, "sites": [["K", "2m", 0.2654, 0, 0.7814], ["K", "2n", 0.2458, 0.5, 0.221], ["H", "1a", 0, 0, 0], ["Cl", "1f", 0, 0.5, 0.5], ["Cl", "1g", 0.5, 0, 0.5], ["F", "1e", 0.5, 0.5, 0]]}}, "notes_on_the_results": {"notes": ["No moments survive from a start with parallel spins.", "The band gap is indirect, from the zone-boundary point k = (0.5, 0.5, 0) to the zone-boundary point k = (0.5, 0, 0). The least direct gap lies at the zone-boundary point k = (0.5, 0, 0). Here k is in the reciprocal axes of the conventional cell."], "on_the_method": {"known_error": "On compounds with a large volume per atom in our tests, it missed measured formation enthalpies by 0.06 eV per atom and volumes by 1.7% on average. Its competing phases and elements may have used any of our builds. Put on one zero, their energies agreed within 0.13 meV per atom in nine of ten, but about one magnetic run in fifty ended in another state."}}, "run_times": {"relaxation_and_ground_state": ["The learned potential PET-MAD, first guess at the structure, which DFT may not use (8 atoms): 12 s on 4 vCPUs (AMD EPYC).", "r²SCAN+rVV10 single point (8 atoms, 48 k-points, spin-polarised): 16 s on 4 vCPUs (Intel Xeon).", "r²SCAN+rVV10 relaxation (8 atoms, 48 k-points, 6 steps): 17 s on 4 vCPUs (Intel Xeon).", "r²SCAN+rVV10 relaxation (8 atoms, 210 k-points, 2 steps): 10 s on 16 vCPUs (Intel Xeon).", "r²SCAN+rVV10 single point with band energies (8 atoms, 54 k-points, bands at 115 k-points): 10 s on 16 vCPUs (Intel Xeon).", "r²SCAN+rVV10 single point with band energies (8 atoms, 54 k-points, bands at 33 k-points): 14 s on 4 vCPUs (Intel Xeon).", "Together these used 9.3 vCPU-minutes."]}}